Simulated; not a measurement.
{"formula": "Sc7CBr12", "space_group": "R3", "property": "vacancy", "of": {"defect": "Sc vacancy", "site": ["Sc", "3a", 0, 0, 0], "charge": 0}, "method": {"name": "r²SCAN+rVV10 supercell, relaxed in a fixed cell", "program": "dft", "known_error": "In 25 pure metals the vacancy's energy was 0.3 eV from the measured one on average and up to 1.1 eV off, and five vacancies other than O's in compounds with a gap were 0.2 to 1.1 eV too low; no alloy or metallic compound was checked, and of magnetic compounds only two oxides, whose O vacancies were 0.3 and 0.9 eV too high."}, "notes": ["It is in an antiferromagnetic supercell of 160 atoms that repeats every 16.4 Å.", "In the compound the chemical potential of Sc is at most its element's, and wherever it is lower, the vacancy costs less by as much.", "Only the neutral defect was calculated, though in a crystal with a gap a charged one may cost less.", "An element's sites are numbered in the order in which the structure lists them.", "The remaining notes are on the crystal's structure and ground state.", "r²SCAN+rVV10 can choose the wrong magnetic order, or give one to a crystal that really has none."], "caution": "The crystal's structure or ground state is in some doubt; see the notes after the results.", "values": {"formation_energy_with_its_atom_put_in_its_element_eV": 0.94, "the_same_with_no_atom_moved_eV": 1.52, "element_as": "hcp Sc (space group P6_3/mmc, ferromagnetic in r²SCAN+rVV10, unlike the real metal; the moments lower that metal by about 40 meV per Sc atom)", "change_of_net_moment_muB": 1.0}, "structure": {"cell": {"a": 13.612, "c": 9.176}, "sites": [["Sc", "3a", 0, 0, 0], ["Sc", "9b", 0.0425, 0.8914, 0.3304], ["Sc", "9b", 0.1562, 0.0442, 0.6136], ["C", "3a", 0, 0, 0.4794], ["Br", "9b", 0.0239, 0.4384, 0.1393], ["Br", "9b", 0.0506, 0.8741, 0.8114], ["Br", "9b", 0.102, 0.7444, 0.1444], ["Br", "9b", 0.1892, 0.0542, 0.1426]], "relaxed_in": "r²SCAN+rVV10", "starting_structure": "a calculated one from the Materials Project"}, "ground_state": {"method": "r²SCAN+rVV10", "program": "dft", "energy_above_hull_meV_per_atom": 0, "magnetic_order": "antiferromagnetic", "kind_of_order_is_decided_in_this_method": false}, "notes_on_the_results": {"notes": ["Of the sites that DFT relaxed, the cheapest is Sc1.", "Relaxing moves the nearest atoms: 6 Br by between 0.09 Å inwards and 0.07 Å outwards.", "The crystal's gap in r²SCAN+rVV10 is 0.10 eV, and the vacancy leaves no level deep in it, and no free electrons or holes.", "A learned potential (PET-OMat) gave DFT its first guesses, and found no other low minimum by pushing the atoms around this vacancy. 24 further starting structures for DFT, on three of the sites, had a new bond between two of the vacancy's anions, or one anion moved into the empty site. Those gave no clearly lower form. Also relaxed: another Sc1, 0.01 eV higher (its largest move is Br's 0.13 Å); Sc2, 0.92 eV higher (its largest move is C's 0.25 Å and its highest filled level lies about 0.1 eV above the valence band); another Sc2, 0.93 eV higher (its largest move is C's 0.25 Å and its highest filled level lies about 0.1 eV above the valence band); a third Sc2, 0.93 eV higher; a fourth Sc2, 0.93 eV higher; a further Sc2, 0.94 eV higher; Sc3, 0.95 eV higher; a further Sc2, 0.95 eV higher; another Sc3, 0.95 eV higher; a third Sc3, 0.96 eV higher; a fourth Sc3, 0.96 eV higher; a further Sc3, 0.96 eV higher; and 1 more.", "The remaining notes are on the crystal's structure and ground state.", "The magnetic order is undecided, since the lowest states are too close to rank with confidence.", "In its magnetic order, a distortion shifts atoms by up to 0.02 Å, which is averaged out in the structure that is given.", "In r²SCAN+rVV10, a gap as narrow as this crystal's is often half the real one, or less."]}, "run_times": {"this_property": ["Choice of a supercell: 1 s on 16 vCPUs (AMD EPYC).", "The learned potential PET-OMat, relaxations of a supercell with a vacancy (159 atoms, 14 defect positions): 75 s on 16 vCPUs (Intel Xeon).", "r²SCAN+rVV10 relaxation in a fixed cell, 49 runs (4 k-points, spin-polarised): from 3.2 min (160 atoms, 5 steps) to 14 min (159 atoms, 11 steps) on 16 vCPUs (AMD EPYC), summing to 6.3 h.", "r²SCAN+rVV10 single point, 106 runs (spin-polarised): from 46 s (80 atoms, 8 k-points) to 4.1 min (159 atoms, 4 k-points) on 16 vCPUs (AMD EPYC), summing to 4.9 h.", "r²SCAN+rVV10 single point, 2 runs (159 atoms, 18 k-points, spin-polarised): 4.4 to 4.8 min each on 32 vCPUs (AMD EPYC).", "Together these used 183 vCPU-hours.", "Its runs, timed or not, include those on the perfect crystal, but not any shared ones behind its element's energy."]}}